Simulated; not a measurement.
{"formula": "V2Ru3As2", "space_group": "R3m", "property": "band gap", "method": {"name": "HSE06, without phonons or spin–orbit coupling", "program": "dft", "known_error": "In our tests on 44 magnetic insulators of 3d metals, HSE06 missed the measured gap, mostly an edge of absorption, by 0.7 eV on average, and was usually too wide."}, "notes": ["The least direct gap is taken within one spin.", "HSE06's band edges were sought on its k-mesh, at points where the ground state's bands lie at or near their edges, and where its own levels pointed to a narrower gap. So a place that symmetry doesn't fix is usually taken from those bands, and is only rough.", "HSE06 can open a false gap in a magnetic chalcogenide, pnictide or intermetallic compound of V, Cr, Fe, Co or Ni that is really a metal, or make a real gap far too wide: in one of our tests three times the measured one.", "Coordinates of k are in the reciprocal axes of the conventional cell.", "The remaining notes are on the crystal's structure and ground state.", "r²SCAN can give a metal moments that are too large, or that the real one lacks, and can choose the wrong order."], "caution": "The crystal's structure or ground state is in some doubt; see the notes after the results.", "values": {"band_gap_eV": 0.35, "gap_type": "indirect", "valence_top_at": "zone-boundary point k = (0, 0, 1.5)", "conduction_bottom_at": "near k = (0.31, 0.31, 1.12)", "least_direct_gap_eV": 0.79, "least_direct_gap_at": "Γ"}, "structure": {"cell": {"a": 4.161, "c": 20.42}, "sites": [["V", "3a", 0, 0, 0], ["V", "3a", 0, 0, 0.4849], ["Ru", "3a", 0, 0, 0.1227], ["Ru", "3a", 0, 0, 0.6136], ["Ru", "3a", 0, 0, 0.8701], ["As", "3a", 0, 0, 0.2537], ["As", "3a", 0, 0, 0.7371]], "relaxed_in": "r²SCAN", "starting_structure": "a calculated one from the Open Quantum Materials Database"}, "ground_state": {"method": "r²SCAN", "program": "dft", "energy_above_hull_meV_per_atom": 93, "band_gap_eV": 0.0, "magnetic_order": "ferromagnetic", "kind_of_order_is_decided_in_this_method": false}, "notes_on_the_results": {"notes": ["Both edges belong to the majority spin.", "The remaining notes are on the crystal's structure and ground state.", "The magnetic order is undecided, since the lowest states are too close to rank with confidence."]}, "run_times": {"this_property": ["HSE06 single point with band energies, 2 runs (7 atoms, 196 k-points, spin-polarised): 3.0 min (bands at 6 k-points) and 3.0 min (bands at 3 k-points) on 16 vCPUs (Intel Xeon).", "HSE06 single point (7 atoms, 196 k-points, spin-polarised): 48 s on 16 vCPUs (Intel Xeon).", "Together these used 1.8 vCPU-hours."]}}